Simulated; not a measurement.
{"formula": "Ca2NiMnO6", "space_group": "P312", "property": "magnetic ordering temperature, exchange couplings and magnons", "method": {"name": "r²SCAN+U (U = 2.4 eV on Ni and 1.7 eV on Mn) fit to collinear orders' energies, with a classical Monte Carlo", "program": "The DFT code and UppASD 6.0.2", "known_error": "On oxides and fluorides with a U it was mostly too low, and came within a quarter of the measured ordering temperature for 7 of 9 in our first test but only 1 of 11 in a second, where it gave 0.1 to 2 times the measured one, and it was far too high for a ferromagnetic iodide."}, "notes": ["These values belong to the calculated collinear order, which may well not be the real one, and another order would have others.", "The couplings are from the energies of collinear orders, with the relaxed crystal held. 16 runs were made, in cells of up to 40 atoms. The k-meshes have 20 to 48 points.", "The Curie–Weiss temperature is much rougher than an ordering temperature, and can have the wrong sign where couplings compete.", "A coupling's neighbours are the number of such pairs that an atom of its first site has, on average.", "With the same couplings, quantum spins S would have mean-field and Curie–Weiss temperatures (S + 1)/S times as large as these classical ones.", "With a U the couplings and magnons may still be too strong. Classical spins order too low, which can hide that in the temperature.", "The remaining notes are on the crystal's structure and ground state.", "In our tests on oxides, the gap in r²SCAN with a U missed measured ones by 0.5 eV on average, and was about as often too wide as too narrow.", "r²SCAN+U can choose the wrong magnetic order, or give one to a crystal that really has none."], "caution": "The crystal's structure or ground state is in some doubt; see the notes after the results.", "values": {"curie_temperature_K": 5.4, "mean_field_temperature_K": 18, "curie_weiss_temperature_K": 18, "model_keeps_the_order": true, "magnon_bandwidth_meV": 6.2, "spin_wave_stiffness_meV_Å2": 3.7, "exchange_stiffness_pJ_per_m": 0.04, "mean_spins_with_what_they_induce_μB": {"Mn": 3.0}, "chief_couplings": [{"pair": "Mn–Mn", "distance_Å": 4.88, "neighbours": 2, "J_meV": 2.23}, {"pair": "Mn–Mn", "distance_Å": 7.3, "neighbours": 6, "J_meV": 0.03}, {"pair": "Mn–Mn", "distance_Å": 9.39, "neighbours": 6, "J_meV": 0.0}]}, "structure": {"cell": {"a": 5.423, "c": 4.88}, "sites": [["Ca", "1a", 0, 0, 0], ["Ca", "1d", "1/3", "2/3", 0.5], ["Ni", "1e", "2/3", "1/3", 0], ["Mn", "1f", "2/3", "1/3", 0.5], ["O", "6l", 0.4012, 0.0679, 0.2479]], "relaxed_in": "r²SCAN+U (U = 2.4 eV on Ni and 1.7 eV on Mn)", "starting_structure": "a calculated one from the Alexandria database"}, "ground_state": {"method": "r²SCAN+U", "program": "dft", "energy_above_hull_meV_per_atom": 23, "magnetic_order": "ferromagnetic", "kind_of_order_is_decided_in_this_method": false}, "notes_on_the_results": {"notes": ["They are fitted to E = −Σ J e·e over pairs of unit vectors, so a positive J favours parallel spins. There are 5 couplings, out to 9.4 Å, which take in those of longer bonds. Of the couplings, 2 are too small to tell from none, and taken as none. The fit misses the energies by 0.00 meV per spin, where those energies span 4.7 meV per spin.", "All of one atom's couplings add up to: Mn +4.67 meV.", "In the model this order is stable against every small turn, so no spiral, canting or other order lies lower.", "The magnons are from linear spin-wave theory without anisotropy. Their stiffness is the geometric mean of three principal values that run from 1.2 to 37 meV Å².", "The remaining notes are on the crystal's structure and ground state.", "The magnetic order is undecided, since the lowest states are too close to rank with confidence.", "The gap depends on the order: in r²SCAN+U and on the same k-points, another state, with opposed spins and no net moment, has a gap that is 0.05 eV wider."]}, "run_times": {"this_property": ["r²SCAN+U single point, 6 runs (20 atoms, spin-polarised): from 23 s (48 k-points) to 45 s (45 k-points) on 4 vCPUs (AMD EPYC), summing to 3.5 min.", "r²SCAN+U single point, 10 runs (40 atoms, spin-polarised): from 18 s (20 k-points) to 45 s (24 k-points) on 16 vCPUs (AMD EPYC), summing to 4.8 min.", "UppASD, classical Heisenberg Monte Carlo temperature scan with the model's ground state and spin waves (1 spin and 7 couplings per cell, supercells of some thousands of spins): 17 s on 16 vCPUs (AMD EPYC).", "Together these used 96 vCPU-minutes."]}}